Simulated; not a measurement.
{"formula": "CsLiPuCl5", "space_group": "C2/c", "property": "magnetic ground state among collinear orders", "method": {"name": "r²SCAN+rVV10", "program": "dft", "known_error": "On compounds of Ce, Yb and the actinides in our tests, it told rightly whether a magnet has a net moment or is an antiferromagnet in 29 of 41, and gave moments to 30 of 43 that have no magnetic order."}, "notes": ["The moments are spins alone, and a site's is that within a sphere whose radius is about 0.4 of its atom's shortest bond.", "The values with spin–orbit coupling rest on a further run, with no atom moved and the spins started along c. All the others leave it out. A small change in an actinide's spin doesn't show that the coupling matters little.", "A partly filled 5f shell has several states in r²SCAN, and a calculation can end in one that is up to 0.1 eV per atom above the lowest, with another gap and another ranking of the magnetic orders.", "The moments on plutonium are the spins alone, without the orbital moment, which opposes the spin and is usually as large or larger. The real moments on plutonium, and their order, may be quite different, or they may vanish. With five 5f electrons plutonium's real moment is about 1 μB at most, and with six it is zero, so a larger spin here doesn't mean a larger real moment.", "r²SCAN puts the filled 5f levels of plutonium too high and the empty ones too low, so the real gap may be much wider than r²SCAN's, as it was by 1.5 to 2 eV in our tests of three dioxides.", "With spin–orbit coupling a gap in r²SCAN+rVV10 is usually too narrow, so it needn't be nearer the real one than the gap without."], "caution": "Some of these results are doubtful; see the notes after them.", "structure": {"cell": {"a": 8.82, "b": 12.322, "c": 10.037, "beta": 110.01}, "sites": [["Cs", "4e", 0, 0.3533, 0.25], ["Li", "4e", 0, 0.6907, 0.25], ["Pu", "4a", 0, 0, 0], ["Cl", "4e", 0, 0.0832, 0.25], ["Cl", "8f", 0.1007, 0.201, 0.6035], ["Cl", "8f", 0.1935, 0.4222, 0.9292]], "relaxed_in": "r²SCAN+rVV10", "starting_structure": "a calculated one from the Alexandria database"}, "values": {"magnetic_order": "ferromagnetic", "kind_of_order_is_decided_in_this_method": false, "net_moment_μB_per_formula_unit": 5.0, "magnetisation_T": 0.23, "site_moments_μB": {"Pu": 4.71}, "with_spin_orbit": {"sizes_of_spin_moments_μB": {"Pu": 4.55}, "net_spin_moment_μB_per_formula_unit": 4.86}, "without_it_on_the_same_k_points": {"sizes_of_spin_moments_μB": {"Pu": 4.71}, "net_spin_moment_μB_per_formula_unit": 5.0}, "list_of_orders": [{"order": "parallel spins", "energy_meV_per_magnetic_atom": 0}, {"order": "spins opposed in none of the Pu–Pu pairs at 5.02 Å and half at 7.58 Å", "energy_meV_per_magnetic_atom": 0.1}, {"order": "spins opposed in none of the Pu–Pu pairs at 5.02 Å and all at 7.58 Å", "energy_meV_per_magnetic_atom": 0.1}, {"order": "spins opposed in half of the Pu–Pu pairs at 5.02 Å and none at 7.58 Å", "energy_meV_per_magnetic_atom": 2.1}, {"order": "spins opposed in all of the Pu–Pu pairs at 5.02 Å and none at 7.58 Å", "energy_meV_per_magnetic_atom": 4.9}]}, "ground_state": {"method": "r²SCAN+rVV10", "program": "dft", "energy_above_hull_meV_per_atom": 53}, "notes_on_the_results": {"notes": ["By their coarse meshes of k-points, the list's energies can be several meV off.", "The magnetic order is undecided, since the lowest states are too close to rank with confidence. One of them has opposed spins and no net moment, and the values are for another.", "This is the lowest state found from 11 collinear starts. The list's distances and energies, per Pu, are from rougher runs with fewer k-points, on the structure relaxed from parallel spins. With the full k-points, and relaxed only where that promised a gain, the best other state lies 0.1 meV per Pu higher. In the rougher runs, an opposed order at +2.2 meV per Pu has a gap in r²SCAN+rVV10 that is 0.07 eV wider than parallel spins'. The list leaves out further states, from +2.2 up."]}}